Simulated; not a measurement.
{"formula": "CoTa3(PO4)6", "space_group": "P1", "property": "band gap", "method": {"name": "HSE06, without phonons or spin–orbit coupling, but for the values that name the coupling", "program": "dft", "known_error": "In our tests on 44 magnetic insulators of 3d metals, HSE06 missed the measured gap, mostly an edge of absorption, by 0.7 eV on average, and was usually too wide."}, "notes": ["Excitations within a partly filled d shell can absorb light far below this gap.", "That is with the moments along c, and is only an estimate, since a magnet's band edges may be other states in the two methods.", "Coordinates of k are in the reciprocal axes of the conventional cell.", "The remaining notes are on the crystal's structure and ground state.", "r²SCAN+U can choose the wrong magnetic order, or give one to a crystal that really has none.", "With a U, an order of the d orbitals can distort a crystal far more than it really does."], "caution": "The crystal's structure or ground state is in some doubt; see the notes after the results.", "structure": {"cell": {"a": 8.606, "b": 8.613, "c": 8.908, "alpha": 118.64, "beta": 90.25, "gamma": 119.93}, "sites": [["Co", "1a", 0, 0, 0], ["Ta", "1a", 0.2152, 0.4291, 0.6481], ["Ta", "1a", 0.4992, 0.9967, 0.4967], ["Ta", "1a", 0.7146, 0.4271, 0.1423], ["P", "1a", 0.1089, 0.4872, 0.3126], ["P", "1a", 0.318, 0.2056, 0.8225], ["P", "1a", 0.3802, 0.2045, 0.3138], ["P", "1a", 0.6134, 0.9314, 0.8255], ["P", "1a", 0.8241, 0.9309, 0.3134], ["P", "1a", 0.8902, 0.5024, 0.8221], ["O", "1a", 0.0727, 0.5137, 0.796], ["O", "1a", 0.1083, 0.3144, 0.1513], ["O", "1a", 0.1409, 0.4931, 0.4861], ["O", "1a", 0.1565, 0.0464, 0.8449], ["O", "1a", 0.2037, 0.049, 0.1542], ["O", "1a", 0.2692, 0.7078, 0.3518], ["O", "1a", 0.2779, 0.3487, 0.7963], ["O", "1a", 0.3573, 0.3448, 0.4886], ["O", "1a", 0.3613, 0.0872, 0.6525], ["O", "1a", 0.4359, 0.0757, 0.3462], ["O", "1a", 0.4444, 0.7208, 0.7964], ["O", "1a", 0.5019, 0.3633, 0.9838], ["O", "1a", 0.5516, 0.3601, 0.2853], ["O", "1a", 0.5681, 0.9262, 0.6552], ["O", "1a", 0.6173, 0.1176, 0.9862], ["O", "1a", 0.6409, 0.9074, 0.3501], ["O", "1a", 0.7276, 0.2907, 0.6508], ["O", "1a", 0.7956, 0.9502, 0.8515], ["O", "1a", 0.8099, 0.7311, 0.2848], ["O", "1a", 0.8399, 0.9472, 0.1545], ["O", "1a", 0.8623, 0.4772, 0.9823], ["O", "1a", 0.8972, 0.6886, 0.8453], ["O", "1a", 0.9238, 0.4742, 0.2858], ["O", "1a", 0.9901, 0.1282, 0.4882]], "relaxed_in": "r²SCAN+U (U = 2.3 eV on Co)", "starting_structure": "a guess, made by putting other elements into another crystal's structure, and relaxing or resizing it with learned potentials"}, "values": {"band_gap_eV": 3.34, "gap_type": "direct", "valence_top_at": "Γ", "conduction_bottom_at": "Γ", "least_direct_gap_eV": 3.34, "band_gap_with_spin_orbit_eV": 3.32, "sizes_of_the_largest_moments_within_atomic_spheres_μB": {"Co": 3.21}}, "ground_state": {"method": "r²SCAN+U", "program": "dft", "energy_above_hull_meV_per_atom": 0, "band_gap_eV": 1.93, "band_gap_with_spin_orbit_eV": 1.92, "magnetic_order": "ferromagnetic", "kind_of_order_is_decided_in_this_method": false}, "notes_on_the_results": {"notes": ["Both edges belong to the minority spin.", "The valence bands are as high at a point near k = (0, 0.33, 0), to within 0.01 eV.", "The gap with spin–orbit coupling is HSE06's, less the 0.02 eV that the coupling takes from the gap in r²SCAN+U on this structure.", "The remaining notes are on the crystal's structure and ground state.", "The crystal's structure is within 0.1 Å of space group R3.", "The crystal's relaxation began in space group R3 with 34 atoms in the primitive cell, and didn't keep that symmetry.", "The magnetic order is undecided, since the lowest states are too close to rank with confidence. The spins lie 8.6 Å or more apart and hardly couple, so they would be paramagnetic at all but the lowest temperatures."]}, "run_times": {"this_property": ["HSE06 single point with band energies (34 atoms, 3×3×3 k-mesh, bands at 8 k-points, spin-polarised): 3.8 min on 32 vCPUs (Intel Xeon)."]}}